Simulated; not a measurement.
{"formula": "LuInO3", "space_group": "P6_3cm", "property": "Pockels effect", "method": {"name": "r²SCAN perturbation theory for χ⁽²⁾, the Raman tensors, the Born charges and the vibrations at Γ, in a clamped cell at 0 K and at low optical frequency", "program": "The DFT code, with our own scripts for combining those by Veithen, Gonze and Ghosez's formula", "known_error": "In our tests on ten bulk crystals with gaps over 1.5 eV in r²SCAN, a main entry was typically 16% from the measured one and 0.6 to 1.3 times it, but three or four times off against films of AlN and GaN, and other entries were rougher."}, "notes": ["r is in Voigt's notation, with x along a and z along c. Symmetry gives the entries that aren't listed, and all change sign in the inverted crystal.", "Each largest value is over all polarisations of the light and directions of the field. The field's sense, which isn't given, is the one that makes r positive, and its parts' signs follow that.", "A field E changes the refractive index n by −n³rE/2.", "The remaining notes are on the crystal's structure and ground state.", "The gap of an oxide of Zn, Cd, In or tetravalent Sn in r²SCAN is often half the real one."], "caution": "The crystal's structure or ground state is in some doubt; see the notes after the results.", "values": {"largest_r_pm_per_V": 1.44, "largest_n3r_pm_per_V": 12.8, "largest_n3r_over_the_permittivity_along_the_field_pm_per_V": 1.04, "of_the_largest_r": {"light_polarised": "along c", "field": "along c", "electrons_part_pm_per_V": 0.12, "ions_part_pm_per_V": 1.33, "clamped_permittivity_along_the_field": 12.3, "vibrations_that_give_most": [{"frequency_cm-1": 199, "part_pm_per_V": 0.99, "kinetic_energy": "38% on Lu, 32% on O and 29% on In"}, {"frequency_cm-1": 335, "part_pm_per_V": 0.77, "kinetic_energy": "68% on O and 30% on In"}, {"frequency_cm-1": 388, "part_pm_per_V": -0.45, "kinetic_energy": "97% on O"}]}, "r_pm_per_V": {"r33": -1.44, "r51": 0.83, "r13": -0.06}, "electrons_parts_pm_per_V": {"r33": -0.12, "r51": 0.17, "r13": 0.17}, "ions_parts_pm_per_V": {"r33": -1.33, "r51": 0.67, "r13": -0.23}, "refractive_indices_for_light_polarised": {"across c": 2.028, "along c": 2.069}}, "structure": {"cell": {"a": 6.202, "c": 12.189}, "sites": [["Lu", "2a", 0, 0, 0], ["Lu", "4b", "1/3", "2/3", 0.0359], ["In", "6c", 0.3333, 0, 0.2699], ["O", "2a", 0, 0, 0.3065], ["O", "4b", "1/3", "2/3", 0.2372], ["O", "6c", 0.3027, 0, 0.0972], ["O", "6c", 0.367, 0, 0.4402]], "relaxed_in": "r²SCAN", "starting_structure": "a calculated one from the Alexandria database"}, "ground_state": {"method": "r²SCAN", "program": "dft", "energy_above_hull_meV_per_atom": 33, "magnetic_order": "none"}, "notes_on_the_results": {"notes": ["The electrons' response keeps r²SCAN's own gap, which is about 2.3 eV on its k-mesh, though a mesh can miss the band edges. The cell is clamped, as above its acoustic resonances, so the part that a piezoelectric strain adds is left out.", "The product n³r is largest for about the same light and field as r.", "The ratio of n³r to the clamped permittivity along the field is largest for about the same light and field as r.", "The remaining notes are on the crystal's structure and ground state.", "Learned potentials relaxed some other structures of this formula and put them higher, and DFT didn't calculate them, so one may still be lower."]}, "run_times": {"this_property": ["r²SCAN DFPT Raman tensors and χ⁽²⁾ with their ground state (30 atoms, 32 k-points, further k-points of its own for the field's response): 7.5 min on 16 vCPUs (Intel Xeon).", "r²SCAN DFPT Γ-point phonons, permittivity and Born charges with their ground state (30 atoms, 75 k-points, further k-points of its own for the field's response): 3.0 min on 16 vCPUs (AMD EPYC).", "Together these used 2.8 vCPU-hours."]}}